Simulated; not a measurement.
{"formula": "Cs2SrMnCl6", "space_group": "Fm-3m", "property": "relaxed structure and formation energy", "method": {"name": "r²SCAN+U+rVV10 (U = 1.7 eV on Mn)", "program": "dft", "known_error": "On oxides and halides with a U in our tests, it missed measured formation enthalpies by 0.03 eV per atom and volumes by 2% on average. Its competing phases and elements may have used any of our builds. Put on one zero, their energies agreed within 0.13 meV per atom in nine of ten, but about one magnetic run in fifty ended in another state."}, "notes": ["A learned potential took the relaxation's first steps, and DFT finished it. No distortion of lower symmetry was looked for, except any that an order of spins or orbitals brings, so the crystal may be unstable against one.", "The hull is built from a list of measured and predicted phases of these elements, in the same method. Most of those were relaxed by a learned potential and then loosely by DFT, which in a few left the potential's cell as it was.", "The energies of the metals with a U, and of O₂, F₂ and Cl₂, each have a shift that is fitted to measured formation enthalpies.", "The formation energy is relative to bcc Cs, fcc Sr (ferromagnetic in r²SCAN+rVV10, unlike the real metal; the moments lower that metal by about 8 meV per Sr atom), Mn's fitted energy and Cl₂'s fitted energy.", "Our list of phases has no other structure of this formula, so none was compared.", "Its gap is called direct or indirect in the zone of the magnetic cell, which is twice as large as the crystal's primitive cell and folds its bands.", "In our tests on five chlorides and bromides, the gap in r²SCAN with a U was up to 1.5 eV too narrow.", "r²SCAN+U+rVV10 can choose the wrong magnetic order, or give one to a crystal that really has none."], "values": {"formation_energy_eV_per_atom": -2.302, "energy_above_hull_meV_per_atom": 13, "band_gap_eV": 4.87, "gap_is_direct": true, "least_direct_gap_eV": 4.87, "density_g_per_cm3": 3.39, "volume_Å3_per_atom": 30.43, "magnetic_order": "antiferromagnetic", "kind_of_order_is_decided_in_this_method": true, "net_moment_μB_per_formula_unit": 0.0, "dimensions_of_bonding": 3, "is_polar": false, "nearest_neighbours_Å": {"Mn–Cl": 2.52, "Sr–Cl": 2.82, "Cs–Cl": 3.78}, "neighbours": {"Cs": "12 Cl at 3.78 Å [CsCl₁₂ cuboctahedron]", "Sr": "6 Cl at 2.82 Å [SrCl₆ octahedron]", "Mn": "6 Cl at 2.52 Å [MnCl₆ octahedron]", "Cl": "1 Mn at 2.52 Å, 1 Sr at 2.82 Å and 4 Cs at 3.78 Å"}, "lowest_mixture_of_other_formulas": [{"formula": "CsSr2Cl5", "space_group": "P2_1/c", "share_of_atoms": 0.4, "formation_energy_eV_per_atom": -2.736, "structure_is_by_analogy": true}, {"formula": "Cs2MnCl4", "space_group": "I4/mmm", "share_of_atoms": 0.35, "formation_energy_eV_per_atom": -2.071, "structure_is_from": "the Materials Project"}, {"formula": "CsMnCl3", "space_group": "R-3m", "share_of_atoms": 0.25, "formation_energy_eV_per_atom": -1.982, "structure_is_from": "the Materials Project"}], "energy_above_that_mixture_meV_per_atom": 13}, "structure": {"cell": {"a": 10.677}, "sites": [["Cs", "8c", 0.25, 0.25, 0.25], ["Sr", "4a", 0, 0, 0], ["Mn", "4b", 0.5, 0.5, 0.5], ["Cl", "24e", 0.2637, 0, 0]], "relaxed_in": "r²SCAN+U+rVV10 (U = 1.7 eV on Mn)", "before_relaxation": {"source": "a calculated one from the Alexandria database", "space_group": "Fm-3m", "cell": {"a": 10.841}, "sites": [["Cs", "8c", 0.25, 0.25, 0.25], ["Sr", "4a", 0, 0, 0], ["Mn", "4b", 0.5, 0.5, 0.5], ["Cl", "24e", 0.2647, 0, 0]]}}, "notes_on_the_results": {"notes": ["Through its 6 Cl, Sr shares corners with 6 Mn. Through its 6 Cl, Mn shares corners with 6 Sr. That count leaves out Cs.", "The spins lie 7.5 Å or more apart and hardly couple, so they would be paramagnetic at all but the lowest temperatures.", "Occupations of the d shells' natural orbitals, out of 1 for each spin, with U = 1.7 eV on Mn: Mn, majority 1.00 × 3, 0.99 × 2 and minority 0.09 × 2, 0.03 × 3."]}, "run_times": {"relaxation_and_ground_state": ["The learned potential PET-OMat, first guess at the structure, which DFT may not use (10 atoms): 7 s on 4 vCPUs (AMD EPYC).", "r²SCAN+U+rVV10 single point, 7 runs (spin-polarised): from 7 s (10 atoms, 32 k-points, light settings) to 16 s (10 atoms, 128 k-points) on 4 vCPUs (Intel Xeon), summing to 87 s.", "r²SCAN+U+rVV10 single point (20 atoms, 64 k-points, spin-polarised): 12 s on 16 vCPUs (Intel Xeon).", "r²SCAN+U+rVV10 relaxation (10 atoms, 3×3×3 k-mesh, spin-polarised, 4 steps): 11 s on 4 vCPUs (Intel Xeon).", "r²SCAN+U+rVV10 single point with band energies, 2 runs (20 atoms, 64 k-points, spin-polarised): 11 s (bands at 27 k-points) and 27 s (bands at 13 k-points) on 16 vCPUs.", "Together these used 20 vCPU-minutes."]}}